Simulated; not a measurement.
{"formula": "BaCoIrO6", "space_group": "P312", "property": "band gap and magnetic moments under pressure", "method": {"name": "r²SCAN+U (U = 2.3 eV on Co), from cells of slightly less and more volume with the shape and atoms relaxed, at 0 K", "program": "dft", "known_error": "In our tests of r²SCAN on nine mostly stiff crystals without moments, the gap's dE/d ln V was on average 1.0 eV from the measured one and its dE/dP 7 meV per GPa, though a soft crystal's error per GPa can be many times that, and those tests say nothing of a magnet's slopes."}, "notes": ["Spin–orbit coupling is left out. With Ir it can narrow the gap or close it, and change its slope.", "The remaining notes are on the crystal's structure and ground state.", "r²SCAN+U can choose the wrong magnetic order, or give one to a crystal that really has none."], "caution": "Some of these results are doubtful; see the notes after them.", "values": {"gap_slope_with_pressure_meV_per_GPa": null, "gap_slope_with_log_volume_eV": null, "least_direct_gap_slope_with_log_volume_eV": null, "log_moment_slope_with_log_volume": null, "hydrostatic_bulk_modulus_GPa": null}, "structure": {"cell": {"a": 5.079, "c": 5.667}, "sites": [["Ba", "1a", 0, 0, 0], ["Co", "1d", "1/3", "2/3", 0.5], ["Ir", "1f", "2/3", "1/3", 0.5], ["O", "6l", 0.0044, 0.397, 0.6874]], "relaxed_in": "r²SCAN+U (U = 2.3 eV on Co)", "starting_structure": "a calculated one from the Alexandria database"}, "ground_state": {"method": "r²SCAN+U", "program": "dft", "energy_above_hull_meV_per_atom": 40, "band_gap_eV": 0.26, "magnetic_order": "antiferromagnetic"}, "notes_on_the_results": {"notes": ["The moments end in another state, even with no strain, so the numbers that follow may be far off, and don't count as results. With 1% less and more volume (steps of 0.01 in ln V), and the shape and atoms relaxed, in the same magnetic order, the pressure changes by +1.00 and −0.95 GPa, which is a bulk modulus of 97.5 GPa. Each 1% of volume changes a by 0.20% and c by 0.61%. The r²SCAN+U gap falls under 0.05 eV, which counts as none, when squeezed and once the atoms are relaxed more tightly and when stretched, so no slope is given. From the squeezed cell to the stretched one, the conduction bands begin −0.034, −0.022 and −0.011 eV above the top of the valence bands. The integral of the spin density's size, which is 0.23 μB per atom, changes by −0.26% when squeezed and by +0.24% when stretched, so d ln m/d ln V is 0.25.", "Its elastic constants didn't settle whether the structure is mechanically stable, and these results are for it with its symmetry kept.", "The remaining notes are on the crystal's structure and ground state.", "In its magnetic order, a distortion strains the crystal by up to 0.6% and shifts atoms by up to 0.01 Å, which is averaged out in the structure that is given.", "Where a spin is spread over several atoms, as here, the gap in r²SCAN+U was mostly from a tenth to nearly all of HSE06's in our tests."]}, "run_times": {"this_property": ["r²SCAN+U relaxation in a fixed cell, 7 runs (18 atoms, 144 k-points, spin-polarised): from 44 s (4 steps) to 99 s (8 steps) on 16 vCPUs (AMD EPYC), summing to 9.1 min.", "r²SCAN+U single point with band energies, 3 runs (18 atoms, 144 k-points, spin-polarised): from 80 s (bands at 261 k-points) to 98 s (bands at 290 k-points) on 16 vCPUs (AMD EPYC), summing to 4.5 min.", "Together these used 3.6 vCPU-hours."]}}